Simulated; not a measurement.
{"formula": "PtHg", "space_group": "P4/mmm", "property": "plasma frequency and Fermi velocity", "method": {"name": "r²SCAN", "program": "The DFT code and BoltzTraP2 26.3.1", "known_error": "In our tests on 28 metals, its plasma frequencies missed the measured ones by 13% in the median and were mostly too high, most of all in the magnets Fe and FeSn, at 1.7 and 2.6 times the measured."}, "notes": ["BoltzTraP2 interpolated the bands from 486 irreducible k-points. The sums over the Fermi surface are at 300 K, without spin–orbit coupling. The plasma frequency is Drude's, unscreened. All electrons are taken to have one mean free path λ, which isn't calculated. Correlations that make electrons heavier are left out."], "values": {"plasma_frequency_eV": 6.97, "rms_fermi_velocity_1e5_m_per_s": 11.6, "resistivity_times_mean_free_path_1e-16_ohm_m2": 12.2, "lowest_plasma_frequency_eV": 6.17, "highest_plasma_frequency_eV": 8.33, "resistivity_times_mean_free_path_along_best_axis_1e-16_ohm_m2": 8.82, "resistivity_times_mean_free_path_along_worst_axis_1e-16_ohm_m2": 15.0}, "structure": {"cell": {"a": 3.002, "c": 3.906}, "sites": [["Pt", "1a", 0, 0, 0], ["Hg", "1d", 0.5, 0.5, 0.5]], "relaxed_in": "r²SCAN", "starting_structure": "a measured one from the Crystallography Open Database"}, "ground_state": {"method": "r²SCAN", "program": "dft", "energy_above_hull_meV_per_atom": 84, "magnetic_order": "none"}, "notes_on_the_results": {"notes": ["The plasma frequency is 6.17 eV in the ab plane and 8.33 along c, with a root mean square of 6.97. On their own k-mesh, these sums have 0.24 states per eV and atom at the Fermi level.", "The resistivity times λ is 15.0 × 10⁻¹⁶ Ω m² in the ab plane and 8.82 along c, with a harmonic mean of 12.2."]}, "run_times": {"this_property": ["r²SCAN single point with band energies, 3 runs (2 atoms, 1,134 k-points): from 8 s (bands at 189 k-points) to 10 s (bands at 486 k-points) on 4 vCPUs (AMD EPYC), summing to 26 s.", "BoltzTraP2, band interpolation and Boltzmann transport, 2 runs (2 atoms, 3 bands): 6 s (486 irreducible k-points) and 7 s (189 irreducible k-points) on 4 vCPUs (Intel Xeon).", "Together these used 2.6 vCPU-minutes."]}}